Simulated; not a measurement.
{"case": "Si in place of Ge at the interface of TiGe₂(010) on Ge(001)", "method": "The results below are calculated by density functional theory, and not measured. Each follows the name of its functional. The learned potential PET-MAD relaxed 288 starting structures. From its lowest, r²SCAN in our DFT code (PAW, 500 eV, Gaussian smearing of 0.1 eV) relaxed 21 to 0.02 eV/Å on a shifted 3×3 k-mesh, and gave the listed sites' values on 5×5. The slab has a dipole correction. Its two ends are held, at the distance that PET-MAD's relaxation or else the clean cell gave, unless r²SCAN's stress across it was over 0.3 GPa and so reset that. HSE06, also in our DFT code, ran on the whole cell at r²SCAN's structures. Its value is its difference from r²SCAN on 2×2, added to r²SCAN's. Taking that on 2×2 with another shift instead moves the energies and shifts that are given by up to 0.01 eV. For 4 of HSE06's sites our DFT code warned that a state with a gap or unpaired electrons might lie lower, which wasn't pursued. Band edges are the bulk crystal's in the same functional, placed in the cell by the potential at its atoms. A site has spin only where a moment is given. Nothing has spin–orbit coupling.", "check_against_measurements": "This method failed its check against measurements: r²SCAN missed 14 segregation and partition energies at silicides and germanides by 0.46 eV (root mean square), against 0.28 eV for guessing zero, though nearly all of those rest on one study each and about half weren't at equilibrium. Its shifts at the lowest site missed 22 measured changes in the effective barrier, mostly at unknown densities of dopant, by 0.26 eV, against 0.29 eV for guessing no change, and had the right sign for only 11 of the 15 that were 0.1 eV or more. No measurement tested the segregation energy from the semiconductor's interior, which site is lowest, the barriers themselves, or any value in HSE06 or at the lower density.", "numerical_checks": "In 24 cases at contacts, r²SCAN single points in VASP came within 0.08 eV of our DFT code's for one segregation energy each and any shift, and a finer k-mesh moved those by up to 0.04 eV. A longer search found no lower site for that energy but for a form of Se in Si that only a dense sheet can take. A slab thinner by a fifth moved four dopants' energies at one contact by up to 0.07 eV from the semiconductor's interior and 0.13 eV from the metal's.", "limits": "This is one ordered interface at 0 K, with one dopant atom in each cell. It has no steps, dislocations, vacancies, clusters or second phases, which can dominate a real sample, and nothing tests whether so much of the dopant would dissolve.", "interface": "Calculated figures here are r²SCAN's, unless another method is named. TiGe₂ (C54, space group Fddd, with a = 8.62, b = 5.04 and c = 8.75 Å before straining) is laid with its (010) face on Ge(001), and its [1 0 0] direction along the semiconductor's [3 1 0]. The semiconductor has r²SCAN's own lattice, and the contact is strained to fit it, by +4.1% along that direction and +2.6% across it. That leaves it under a mean tension of 5.4 GPa, which a relaxed film lacks. That stress lowers a dopant's energy inside the contact by about 0.17 eV for each 5 Å³ that it adds, and does the opposite for one that shrinks the crystal. This orientation was picked because it fits a small cell, and needn't be the one in which a real film grows. The Ge ends in a plane of 5 Ge, with 1 bond between those atoms. The next plane has 2 Ge and 1 Ti, and the one over it 3 Ge and 2 Ti. At the interface, 3 Ge and 1 Ti lie off the contact's own sites, and are counted with it. The bonds from the semiconductor to the contact, up to 1.2 times the sum of the covalent radii, are 10 Ge–Ti of 2.63 to 3.35 Å and 5 Ge–Ge of 2.53 to 2.79 Å. The slab has 30 Å of the semiconductor under 16 Å of the contact. The contact's far face is held on the strained crystal's sites, and is covered by 2 hydrogen atoms, since it turned magnetic when bare. The clean slab is calculated without spin, though r²SCAN would give that face moments of up to 0.3 μB an atom. Hydrogen closes every bond of the semiconductor's far face. The learned potential PET-MAD searched over where each crystal ends and how the two lie, with single atoms of Ti and Ge added or removed, and r²SCAN relaxed 10 of its lowest structures. The lowest of those was taken. Short anneals with that potential then found no lower arrangement of the same atoms. The search may have missed a lower structure, and kept only abrupt ones, so any mixing or further reaction of the two crystals is left out. The structure wasn't compared with a measured one.", "definitions": "The segregation energy is that of the cell with Si on the lowest site found at the interface, less that with it on the lowest found in one side's interior, both in place of Ge. It is negative where the dopant prefers the interface, which reaches from about 3.7 Å under the boundary to 3.3 Å over it. The boundary is the height at which Ge, below, meets TiGe₂. The energies in sites count from that lowest site at the interface. Every cell is neutral and has one dopant, so in an interior too the dopants form a sheet. Its carriers can pass to the other side, 1 to 2 nm away, so that reference isn't a bulk crystal's at a set Fermi level. The shift is the doped cell's barrier for electrons less the clean cell's, from the electrostatic potential at the deep atoms of each side, so that it includes any band bending in the first 1 to 2 nm. The barrier for holes changes by as much the other way. A barrier lies between the Fermi level and a band edge of bulk Ge, and is negative where the Fermi level is in that band. Si was also tried in place of Ti or as an interstitial, with DFT only where the potential put that near the lowest. Sites that replace different atoms are compared at the chemical potentials that the crystals Ge and TiGe₂ set.", "warnings": ["In r²SCAN the fit leaves TiGe₂ under a mean tension of 5.4 GPa, which can move a misfitting dopant's energy there by tenths of an eV from a relaxed film's.", "There is no value at a lower density, so how far the results are from a lone dopant's is untested.", "Some of these results are doubtful; see the notes after them."], "dopant_density_in_1e14_per_cm2": 1.24, "segregation_energy_eV": {"from the interior of Ge": {"r2SCAN": -0.07, "HSE06": -0.1}, "from the interior of TiGe₂": {"r2SCAN": -0.02, "HSE06": -0.04}}, "electron_barrier_shift_eV": {"r2SCAN": 0.0, "HSE06": -0.01}, "lowest_site_at_the_interface": {"relaxed_in": "r2SCAN", "place": "the second atomic layer of TiGe₂", "sort": "in place of Ge", "height_over_the_boundary_A": 1.6, "neighbours": "4 Ge at 2.37 to 2.66 Å and 2 Ti at 2.52 to 2.87 Å", "replaces_atom": 138}, "partition_energy_eV": {"inside TiGe₂ less inside Ge": {"r2SCAN": -0.04, "HSE06": -0.06}}, "barriers_eV": {"r2SCAN": {"clean": {"for electrons": 0.32, "for holes": 0.03}, "doped": {"for electrons": 0.32, "for holes": 0.03}}, "HSE06": {"clean": {"for electrons": 0.59, "for holes": 0.16}, "doped": {"for electrons": 0.58, "for holes": 0.17}}}, "sites": [{"relaxed_in": "r2SCAN", "place": "the interior of Ge", "sort": "in place of Ge", "height_over_the_boundary_A": -16.1, "neighbours": "4 Ge at 2.41 to 2.42 Å", "replaces_atom": 49, "counts_as_the_interface": false, "energy_eV": {"r2SCAN": 0.07, "HSE06": 0.1}}, {"relaxed_in": "r2SCAN", "place": "the seventh atomic layer of Ge", "sort": "in place of Ge", "height_over_the_boundary_A": -9.0, "neighbours": "4 Ge at 2.41 to 2.42 Å", "replaces_atom": 54, "counts_as_the_interface": false, "energy_eV": {"r2SCAN": 0.06}}, {"relaxed_in": "r2SCAN", "place": "the third atomic layer of Ge", "sort": "in place of Ge", "height_over_the_boundary_A": -3.5, "neighbours": "4 Ge at 2.37 to 2.41 Å", "replaces_atom": 98, "counts_as_the_interface": true, "energy_eV": {"r2SCAN": 0.02, "HSE06": 0.05}, "electron_barrier_shift_eV": {"r2SCAN": 0.01, "HSE06": 0.01}}, {"relaxed_in": "r2SCAN", "place": "the second atomic layer of Ge", "sort": "in place of Ge", "height_over_the_boundary_A": -2.0, "neighbours": "4 Ge at 2.37 to 2.42 Å", "replaces_atom": 104, "counts_as_the_interface": true, "energy_eV": {"r2SCAN": 0.06}, "electron_barrier_shift_eV": {"r2SCAN": 0.01}}, {"relaxed_in": "r2SCAN", "place": "the first atomic layer of Ge", "sort": "in place of Ge", "height_over_the_boundary_A": -0.7, "neighbours": "4 Ge at 2.41 to 2.58 Å and 1 Ti at 2.63 Å", "replaces_atom": 100, "counts_as_the_interface": true, "energy_eV": {"r2SCAN": 0.08}, "electron_barrier_shift_eV": {"r2SCAN": 0.01}}, {"relaxed_in": "r2SCAN", "place": "the second atomic layer of TiGe₂", "sort": "in place of Ge", "height_over_the_boundary_A": 1.6, "neighbours": "4 Ge at 2.37 to 2.66 Å and 2 Ti at 2.52 to 2.87 Å", "replaces_atom": 138, "counts_as_the_interface": true, "energy_eV": {"r2SCAN": 0.0, "HSE06": 0.0}, "electron_barrier_shift_eV": {"r2SCAN": 0.0, "HSE06": -0.01}}, {"relaxed_in": "r2SCAN", "place": "the third atomic layer of TiGe₂", "sort": "in place of Ge", "height_over_the_boundary_A": 2.8, "neighbours": "5 Ti at 2.52 to 3.03 Å and 3 Ge at 2.53 to 2.80 Å", "replaces_atom": 140, "counts_as_the_interface": true, "energy_eV": {"r2SCAN": 0.03}, "electron_barrier_shift_eV": {"r2SCAN": 0.0}}, {"relaxed_in": "r2SCAN", "place": "the interior of TiGe₂", "sort": "in place of Ge", "height_over_the_boundary_A": 7.6, "neighbours": "5 Ge at 2.61 to 2.91 Å and 5 Ti at 2.65 to 3.03 Å", "replaces_atom": 154, "counts_as_the_interface": false, "energy_eV": {"r2SCAN": 0.02, "HSE06": 0.04}}], "change_in_an_electrons_potential_energy": {"about": "In r²SCAN, with the dopant on that lowest site: the median over the other atoms in slices of 4 Å, against the deep atoms of Ge.", "height_over_the_boundary_A": [-30, -26, -22, -18, -14, -10, -6, -2, 2, 6, 10, 14, 16], "eV": [0.0, 0.0, 0.0, 0.0, 0.0, 0.0, 0.0, -0.01, 0.01, 0.0, 0.0, 0.0, 0.0]}, "structures": {"about": "Cartesian positions in Å, both relaxed in r²SCAN. The doped one has the lowest site at the interface, and began from PET-MAD's relaxed structure. Atoms count from 1.", "cell": [[4.013, 8.0261, 0.0], [-8.0261, 4.013, 0.0], [0.0, 0.0, 62.6344]], "boundary_z": 38.1, "held_atoms": [1, 2, 8, 9, 15, 16, 22, 23, 29, 30, 36, 37, 38, 39, 40, 41, 42, 43, 44, 45, 169, 172, 173, 174, 175, 176, 193, 196, 197, 198, 199, 200, 201, 202], "clean": ["Ge -4.317 3.997 7.883", "Ge -3.966 6.003 9.213", "Ge -1.964 1.995 10.626", "Ge -2.014 4.001 12.040", "Ge 4.006 8.014 13.456", "Ge -0.001 1.995 14.873", "Ge -2.007 10.021 16.292", "Ge -4.317 8.010 7.883", "Ge -3.966 10.017 9.213", "Ge -1.964 6.008 10.626", "Ge -2.014 8.014 12.040", "Ge -0.007 4.001 13.456", "Ge -0.001 6.008 14.874", "Ge -6.020 6.008 16.291", "Ge 3.709 8.010 7.883", "Ge 0.047 1.990 9.213", "Ge -1.964 10.021 10.626", "Ge -6.027 4.001 12.040", "Ge -0.007 8.014 13.456", "Ge -0.001 10.021 14.874", "Ge 2.006 6.008 16.291", "Ge -0.304 3.997 7.883", "Ge 0.047 6.003 9.213", "Ge -5.977 6.008 10.626", "Ge 1.999 4.001 12.040", "Ge -4.020 4.001 13.456", "Ge -4.014 6.008 14.874", "Ge -2.007 1.995 16.292", "Ge -0.304 8.010 7.883", "Ge -3.966 1.990 9.213", "Ge 2.049 6.008 10.626", "Ge 1.999 8.014 12.040", "Ge -4.020 8.014 13.456", "Ge -4.014 10.021 14.874", "Ge -2.007 6.008 16.291", "H -5.823 3.997 7.619", "H -3.665 3.997 6.500", "H -3.666 8.010 6.500", "H -5.823 8.010 7.619", "H 2.203 8.009 7.619", "H -7.678 3.997 6.500", "H 0.348 3.996 6.500", "H -1.811 3.996 7.618", "H -1.810 8.010 7.618", "H 0.349 8.010 6.500", "Ge -6.020 4.001 17.710", "Ge 0.000 8.014 19.128", "Ge 0.000 10.021 20.545", "Ge 2.007 6.007 21.965", "Ge 2.007 8.015 23.382", "Ge -4.010 8.015 24.800", "Ge -4.016 10.021 26.219", "Ge -2.008 6.006 27.638", "Ge -2.018 8.019 29.048", "Ge 0.001 4.002 30.498", "Ge -6.020 8.014 17.710", "Ge -4.013 4.002 19.128", "Ge -4.013 6.008 20.547", "Ge -2.007 1.995 21.964", "Ge -2.006 4.001 23.383", "Ge -4.014 12.027 24.801", "Ge 0.003 1.993 26.221", "Ge -2.008 10.024 27.632", "Ge -6.008 4.004 29.050", "Ge -0.017 8.014 30.459", "Ge 2.006 8.014 17.710", "Ge -4.014 8.014 19.128", "Ge -4.013 10.020 20.546", "Ge -2.005 6.008 21.965", "Ge -2.003 8.015 23.383", "Ge 0.000 4.000 24.803", "Ge 0.001 6.005 26.223", "Ge -6.013 6.011 27.638", "Ge -6.019 8.008 29.071", "Ge -4.001 3.992 30.476", "Ge -2.007 4.001 17.709", "Ge -4.013 12.027 19.128", "Ge 0.000 1.995 20.546", "Ge -2.005 10.020 21.964", "Ge -6.020 4.000 23.383", "Ge 0.003 8.013 24.804", "Ge 0.003 10.022 26.220", "Ge 2.006 6.001 27.644", "Ge 2.003 8.010 29.054", "Ge -4.011 8.012 30.490", "Ge -2.007 8.014 17.710", "Ge 0.000 4.001 19.128", "Ge 0.001 6.008 20.546", "Ge -6.020 6.007 21.965", "Ge -6.019 8.014 23.384", "Ge -4.013 4.001 24.800", "Ge -4.011 6.009 26.216", "Ge -2.003 1.994 27.640", "Ge -1.997 4.001 29.061", "Ge -4.005 12.033 30.455", "Ge -0.012 6.030 31.899", "Ge -6.019 6.008 33.293", "Ge 2.021 4.071 34.597", "Ge -4.032 3.972 36.150", "Ge -4.679 6.112 37.391", "Ge -0.001 10.005 31.891", "Ge 2.011 6.103 33.287", "Ge 2.022 8.025 34.861", "Ge -4.071 8.090 36.052", "Ge -3.947 9.937 37.687", "Ge -3.998 5.991 31.902", "Ge -2.025 1.942 33.332", "Ge -1.991 3.926 34.753", "Ge -7.962 3.998 36.287", "Ge 0.751 2.034 37.564", "Ge -4.007 10.044 31.882", "Ge -2.000 5.974 33.351", "Ge -2.002 8.006 34.742", "Ge 0.090 3.965 36.077", "Ge -0.496 5.888 37.532", "Ge -0.013 1.975 31.902", "Ge -2.004 10.008 33.308", "Ge -6.051 3.995 34.725", "Ge -0.050 8.008 36.244", "Ge -0.344 10.064 37.753", "Ti -0.014 3.881 39.415", "Ti -3.162 2.598 40.757", "Ge -3.361 7.160 39.473", "Ge -5.125 4.193 39.696", "Ge -3.938 11.233 40.814", "Ge -6.399 6.238 40.622", "Ti 1.880 7.693 42.160", "Ti -1.082 6.689 43.173", "Ge -5.523 3.022 42.038", "Ge -2.810 8.366 42.038", "Ge -5.832 7.307 43.230", "Ge -4.474 9.988 43.286", "Ti -0.130 3.659 44.441", "Ge -3.470 6.980 44.469", "Ge -4.815 4.372 44.485", "Ti -2.197 9.710 39.639", "Ti -5.111 8.637 40.775", "Ge 2.001 8.142 39.625", "Ge 1.743 5.841 38.697", "Ge -1.727 5.338 40.879", "Ge -0.437 8.145 40.802", "Ti -4.151 5.683 41.913", "Ti -7.201 4.676 43.215", "Ge 0.620 5.046 41.954", "Ge -0.767 2.286 41.853", "Ge 0.185 9.393 43.241", "Ge -2.478 3.963 43.213", "Ti -2.136 9.692 44.517", "Ge -1.471 0.998 44.505", "Ge 1.209 6.349 44.527", "Ge -1.886 2.265 38.481", "Ti -2.751 4.735 38.621", "Ti -3.149 2.679 45.737", "Ge -3.812 11.367 45.736", "Ge -6.510 6.018 45.738", "Ti 1.873 7.686 46.969", "Ti -1.136 6.676 48.206", "Ge -5.481 3.017 46.973", "Ge -2.818 8.325 46.977", "Ge -5.819 7.342 48.217", "Ge -4.470 10.018 48.205", "Ti -0.133 3.666 49.464", "Ti -3.140 2.665 50.707", "Ge -3.474 6.982 49.465", "Ge -4.813 4.366 49.461", "Ge -3.784 11.350 50.739", "Ge -6.511 6.014 50.738", "Ti 1.876 7.683 51.925", "Ti -1.133 6.675 53.171", "Ge -5.412 3.094 51.994", "Ge -2.873 8.256 52.000", "Ge -5.812 7.353 53.171", "Ge -4.481 10.014 53.172", "Ti -0.128 3.669 54.413", "Ge -3.476 7.004 54.413", "Ge -4.807 4.343 54.413", "Ti -5.145 8.658 45.739", "Ge -1.781 5.321 45.715", "Ge -0.474 8.031 45.747", "Ti -4.140 5.678 46.951", "Ti -7.155 4.675 48.215", "Ge 0.546 5.006 46.987", "Ge -0.812 2.326 46.987", "Ge 0.191 9.363 48.213", "Ge -2.468 4.010 48.212", "Ti -2.142 9.683 49.463", "Ti -5.145 8.686 50.708", "Ge -1.475 0.959 49.459", "Ge 1.210 6.379 49.458", "Ge -1.776 5.330 50.738", "Ge -0.495 8.020 50.738", "Ti -4.143 5.674 51.929", "Ti -7.153 4.669 53.171", "Ge 0.606 5.098 51.992", "Ge -0.866 2.237 51.996", "Ge 0.208 9.360 53.171", "Ge -2.475 3.995 53.172", "Ti -2.135 9.689 54.413", "Ge -1.470 0.984 54.413", "Ge 1.213 6.350 54.413", "H -0.134 3.675 56.134", "H -2.142 9.676 56.134"], "doped": ["Ge -4.317 3.997 7.880", "Ge -3.966 6.003 9.211", "Ge -1.964 1.992 10.624", "Ge -2.014 3.999 12.040", "Ge 4.006 8.013 13.457", "Ge -0.001 1.994 14.876", "Ge -2.007 10.022 16.295", "Ge -4.317 8.010 7.881", "Ge -3.966 10.017 9.211", "Ge -1.963 6.005 10.625", "Ge -2.014 8.012 12.040", "Ge -0.007 4.000 13.457", "Ge -0.001 6.007 14.876", "Ge -6.020 6.009 16.295", "Ge 3.709 8.010 7.880", "Ge 0.047 1.990 9.210", "Ge -1.963 10.018 10.625", "Ge -6.027 3.999 12.040", "Ge -0.007 8.013 13.458", "Ge -0.001 10.020 14.876", "Ge 2.006 6.009 16.295", "Ge -0.304 3.997 7.880", "Ge 0.047 6.003 9.210", "Ge -5.977 6.005 10.625", "Ge 1.999 3.999 12.040", "Ge -4.020 4.000 13.458", "Ge -4.014 6.007 14.876", "Ge -2.007 1.996 16.295", "Ge -0.304 8.010 7.880", "Ge -3.966 1.990 9.210", "Ge 2.049 6.005 10.625", "Ge 1.999 8.012 12.040", "Ge -4.020 8.013 13.457", "Ge -4.014 10.020 14.876", "Ge -2.007 6.009 16.295", "H -5.823 3.997 7.616", "H -3.665 3.997 6.498", "H -3.666 8.010 6.498", "H -5.823 8.010 7.617", "H 2.203 8.009 7.617", "H -7.678 3.997 6.497", "H 0.348 3.996 6.498", "H -1.811 3.996 7.616", "H -1.810 8.010 7.615", "H 0.349 8.010 6.498", "Ge -6.020 4.003 17.715", "Ge -0.001 8.017 19.134", "Ge 0.000 10.025 20.553", "Ge 2.007 6.012 21.974", "Ge 2.007 8.020 23.393", "Ge -4.011 8.022 24.812", "Ge -4.016 10.029 26.233", "Ge -2.007 6.016 27.654", "Ge -2.018 8.029 29.066", "Ge 0.001 4.014 30.518", "Ge -6.020 8.015 17.715", "Ge -4.014 4.005 19.134", "Ge -4.013 6.011 20.555", "Ge -2.007 2.000 21.973", "Ge -2.006 4.006 23.394", "Ge -4.014 12.035 24.813", "Ge 0.003 2.001 26.235", "Ge -2.008 10.033 27.648", "Ge -6.007 4.014 29.068", "Ge -0.015 8.027 30.477", "Ge 2.006 8.016 17.715", "Ge -4.014 8.017 19.134", "Ge -4.013 10.024 20.554", "Ge -2.006 6.013 21.974", "Ge -2.004 8.020 23.394", "Ge 0.000 4.007 24.815", "Ge 0.001 6.013 26.236", "Ge -6.014 6.020 27.654", "Ge -6.019 8.018 29.089", "Ge -4.000 4.005 30.496", "Ge -2.007 4.003 17.715", "Ge -4.014 12.030 19.135", "Ge 0.000 1.998 20.554", "Ge -2.006 10.025 21.973", "Ge -6.020 4.006 23.394", "Ge 0.003 8.020 24.816", "Ge 0.002 10.029 26.234", "Ge 2.006 6.009 27.659", "Ge 2.003 8.020 29.070", "Ge -4.011 8.021 30.510", "Ge -2.007 8.016 17.715", "Ge -0.001 4.004 19.134", "Ge 0.000 6.011 20.554", "Ge -6.020 6.012 21.974", "Ge -6.019 8.019 23.394", "Ge -4.014 4.008 24.813", "Ge -4.011 6.016 26.231", "Ge -2.004 2.004 27.655", "Ge -1.996 4.011 29.078", "Ge -4.005 12.044 30.472", "Ge -0.013 6.045 31.919", "Ge -6.020 6.019 33.320", "Ge 2.021 4.086 34.622", "Ge -4.028 3.986 36.166", "Ge -4.655 6.133 37.402", "Ge 0.004 10.018 31.911", "Ge 2.009 6.117 33.307", "Ge 2.025 8.039 34.883", "Ge -4.074 8.120 36.077", "Ge -3.970 9.957 37.730", "Ge -3.998 6.002 31.927", "Ge -2.019 1.957 33.356", "Ge -1.978 3.940 34.783", "Ge -7.961 4.012 36.318", "Ge 0.786 2.041 37.584", "Ge -4.007 10.055 31.901", "Ge -1.998 5.991 33.378", "Ge -2.004 8.030 34.766", "Ge 0.101 3.988 36.120", "Ge -0.522 5.914 37.567", "Ge -0.010 1.986 31.921", "Ge -2.002 10.021 33.322", "Ge -6.051 4.000 34.748", "Ge -0.050 8.025 36.266", "Ge -0.338 10.078 37.783", "Ti -0.010 3.896 39.394", "Ti -3.157 2.580 40.748", "Ge -3.350 7.144 39.480", "Ge -5.128 4.192 39.700", "Ge -3.971 11.257 40.771", "Ge -6.397 6.252 40.607", "Ti 1.871 7.678 42.152", "Ti -1.081 6.686 43.162", "Ge -5.534 3.014 42.029", "Ge -2.809 8.372 42.033", "Ge -5.833 7.300 43.225", "Ge -4.471 9.988 43.273", "Ti -0.132 3.653 44.438", "Ge -3.469 6.976 44.460", "Ge -4.813 4.367 44.477", "Ti -2.204 9.710 39.647", "Ti -5.109 8.641 40.765", "Si 1.993 8.199 39.685", "Ge 1.701 5.958 38.782", "Ge -1.732 5.318 40.874", "Ge -0.423 8.136 40.784", "Ti -4.154 5.679 41.910", "Ti -7.198 4.674 43.211", "Ge 0.620 5.035 41.956", "Ge -0.763 2.272 41.844", "Ge 0.179 9.392 43.230", "Ge -2.478 3.954 43.207", "Ti -2.137 9.690 44.512", "Ge -1.475 0.990 44.497", "Ge 1.207 6.349 44.524", "Ge -1.862 2.212 38.489", "Ti -2.753 4.688 38.620", "Ti -3.149 2.673 45.731", "Ge -3.812 11.367 45.730", "Ge -6.510 6.012 45.733", "Ti 1.872 7.684 46.965", "Ti -1.136 6.675 48.201", "Ge -5.480 3.014 46.968", "Ge -2.819 8.324 46.971", "Ge -5.819 7.340 48.213", "Ge -4.471 10.017 48.201", "Ti -0.133 3.665 49.459", "Ti -3.140 2.664 50.705", "Ge -3.474 6.981 49.462", "Ge -4.812 4.364 49.458", "Ge -3.784 11.347 50.737", "Ge -6.511 6.014 50.734", "Ti 1.876 7.683 51.922", "Ti -1.133 6.675 53.171", "Ge -5.412 3.094 51.993", "Ge -2.873 8.255 51.998", "Ge -5.812 7.353 53.171", "Ge -4.481 10.014 53.172", "Ti -0.128 3.669 54.413", "Ge -3.476 7.004 54.413", "Ge -4.807 4.343 54.413", "Ti -5.144 8.657 45.731", "Ge -1.781 5.318 45.710", "Ge -0.475 8.029 45.741", "Ti -4.140 5.675 46.947", "Ti -7.154 4.673 48.211", "Ge 0.546 5.005 46.981", "Ge -0.812 2.324 46.981", "Ge 0.191 9.362 48.209", "Ge -2.468 4.008 48.208", "Ti -2.142 9.681 49.458", "Ti -5.145 8.685 50.706", "Ge -1.475 0.957 49.455", "Ge 1.210 6.378 49.455", "Ge -1.775 5.330 50.736", "Ge -0.495 8.020 50.736", "Ti -4.143 5.674 51.927", "Ti -7.153 4.669 53.171", "Ge 0.606 5.097 51.990", "Ge -0.866 2.236 51.994", "Ge 0.208 9.360 53.171", "Ge -2.475 3.995 53.172", "Ti -2.135 9.689 54.413", "Ge -1.470 0.984 54.413", "Ge 1.213 6.350 54.413", "H -0.134 3.675 56.134", "H -2.142 9.676 56.134"]}, "notes_on_the_results": {"warnings": ["In r²SCAN the Fermi level of the clean and doped cells lies at or past a band edge of Ge. Carriers then limit the shift, which depends on the method's gap and the slab's thickness."]}, "run_times": ["r²SCAN relaxation in our DFT code, 22 runs (202 to 203 atoms): 526 to 853 s each on 32 vCPUs (AMD EPYC).", "search of the dopant's sites with the learned potential PET-MAD (202 atoms): 831 s on 16 vCPUs (AMD EPYC).", "r²SCAN single point in our DFT code, 12 runs (2 to 202 atoms): 5 to 379 s each on 16 vCPUs (AMD EPYC, Intel Xeon).", "r²SCAN single point in our DFT code, 9 runs (202 atoms): 334 to 384 s each on 32 vCPUs (AMD EPYC).", "run in our DFT code that needed a larger machine, 3 runs (202 atoms): 932 to 1,224 s each on 32 vCPUs (AMD EPYC).", "r²SCAN single point in our DFT code, 3 runs (202 atoms): 981 to 1,385 s each on 60 vCPUs (Intel Xeon).", "HSE06 single point in our DFT code, 10 runs (202 atoms): 435 to 978 s each on 60 vCPUs (AMD EPYC, Intel Xeon).", "r²SCAN band edges of a bulk crystal in our DFT code, 2 runs (2 atoms): 6 to 7 s each on 16 vCPUs (AMD EPYC).", "HSE06 band edges of a bulk crystal in our DFT code (2 atoms): 9 s on 16 vCPUs (AMD EPYC)."]}